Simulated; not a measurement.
{"formula": "NaNb10O18", "space_group": "P2_1/c", "property": "effective masses", "method": {"name": "r²SCAN without spin–orbit coupling or phonons, as the bare bands' conductivity masses, averaged over each edge's carriers at 300 K", "program": "The DFT code and BoltzTraP2 26.3.1", "known_error": "We have no test on magnets or on bands as narrow as its holes', whose masses depend strongly on the functional, and whose real carriers often hop as small polarons."}, "notes": ["A carrier's mass is the harmonic mean over directions.", "The distance to the next band is the least at one k-point, among the states within 0.1 eV of the edge.", "A density-of-states mass is that of one band with both spins which would hold as many carriers.", "The moments are held in their order, which a real crystal may have lost at 300 K. Another order, even of nearly the same energy, can halve or double a heavy mass.", "Coordinates of k are in the reciprocal axes of the conventional cell.", "The remaining notes are on the crystal's structure and ground state.", "r²SCAN can choose the wrong magnetic order, or give one to a crystal that really has none."], "caution": "Some of these results are doubtful; see the notes after them.", "structure": {"cell": {"a": 7.851, "b": 9.34, "c": 10.313, "beta": 110.56}, "sites": [["Na", "2a", 0, 0, 0], ["Nb", "4e", 0.0038, 0.1157, 0.6688], ["Nb", "4e", 0.1795, 0.6299, 0.1223], ["Nb", "4e", 0.1967, 0.127, 0.4824], ["Nb", "4e", 0.3953, 0.1133, 0.2713], ["Nb", "4e", 0.3974, 0.6288, 0.4397], ["O", "4e", 0.0097, 0.2385, 0.8499], ["O", "4e", 0.1973, 0.7473, 0.4607], ["O", "4e", 0.2, 0.0066, 0.3027], ["O", "4e", 0.201, 0.5132, 0.304], ["O", "4e", 0.2034, 0.2475, 0.1473], ["O", "4e", 0.3934, 0.0089, 0.0986], ["O", "4e", 0.4007, 0.5039, 0.1081], ["O", "4e", 0.4123, 0.7337, 0.2746], ["O", "4e", 0.4173, 0.2442, 0.4313]], "relaxed_in": "r²SCAN", "starting_structure": "a calculated one from the Materials Project"}, "values": {"electron_mass_mₑ": 1.2, "electron_masses_by_direction_mₑ": {"at 3° from [101]": 0.85, "at 14° from [10−1]": 1.4, "along b": 1.5}, "electron_density_of_states_mass_mₑ": 0.75, "effective_density_of_conduction_states_at_300_K_per_cm3": 1.6e+19, "conduction_bottom_at": "Γ", "distance_to_the_next_conduction_band_of_its_spin_eV": 0.18, "distance_to_the_conduction_bottom_of_the_other_spin_eV": 0.05, "hole_mass_mₑ": 12, "hole_masses_by_direction_mₑ": {"at 20° from [101]": 8.9, "at 4° from [10−1]": 12, "along b": 16}, "hole_density_of_states_mass_mₑ": 4.9, "effective_density_of_valence_states_at_300_K_per_cm3": 2.7e+20, "valence_top_at": "zone-boundary point k = (0.5, 0, 0)", "distance_to_the_next_valence_band_of_its_spin_eV": 0.0, "distance_to_the_valence_top_of_the_other_spin_eV": 0.07}, "ground_state": {"method": "r²SCAN", "program": "dft", "energy_above_hull_meV_per_atom": 9, "magnetic_order": "ferromagnetic", "kind_of_order_is_decided_in_this_method": false}, "notes_on_the_results": {"notes": ["The gap of these bands, 0.40 eV, is well under HSE06's, 0.91, but HSE06 can overstate the gaps of such compounds, so either may be the nearer.", "The real crystal may be a metal, without these band edges.", "The remaining notes are on the crystal's structure and ground state.", "The magnetic order is undecided, since the lowest states are too close to rank with confidence.", "In r²SCAN, a gap as narrow as this crystal's is often half the real one, or less."]}, "run_times": {"this_property": ["r²SCAN single point with band energies, 6 runs (58 atoms, 48 k-points, spin-polarised): from 50 s (bands at 13 k-points) to 9.1 min (bands at 320 k-points) on 16 vCPUs (AMD EPYC), summing to 28 min.", "BoltzTraP2, band interpolation and Boltzmann transport (58 atoms, 20 bands, 446 irreducible k-points): 16 s on 4 vCPUs (AMD EPYC).", "Together these used 7.5 vCPU-hours."]}}